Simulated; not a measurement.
{"material": "Pm-3m LaPd₃(111) on I4/mmm MoSi₂(110)", "family": "joints between two conductors", "design": {"substrate": "MoSi2", "film": "LaPd3", "fit": 1}, "method": "One abrupt interface between two stoichiometric slabs in vacuum, at 0 K, with the film strained to the substrate. Indices are on the axes of each space group's standard setting. Each crystal was relaxed beforehand in r²SCAN+rVV10 in VASP. The learned potential PET-MAD ranked its faces and endings, and with D3 chose the arrangement, and but for magnetic metals and some other magnets set the film's thinning and inner displacements and each slab's far face, which DFT holds as they are. r²SCAN+rVV10 in our DFT code (PAW, 480 eV, dipole correction) relaxed up to 6 Å on each side of the interface, and the same atoms of each slab alone, for up to three pairs of endings. The values are those of the pair with the highest work of separation less the cost of its two cuts, which is the potential's less what the bare slabs gain in DFT.", "check_against_measurements": {"summary": "The works were compared with published values for 30 pairs. The 6 pairs of solid elements, whose values rest on estimated surface energies, were 0.27 J/m² off (root mean square), but the 24 of a metal on a carbide, nitride or boride, mostly measured as liquid drops and then raised by 28% (the median by which the solid metals' calculated surface energies exceed their liquids' measured surface tensions), were 1.3 J/m² too high on average, and their differences hardly beat predicting none (1.15 against 1.26 J/m²). The work functions of 41 faces, nearly all of elements, were 0.31 eV off, and 0.11 eV too low on average. Works between other compounds, and the distance, are unchecked. About a fifth of the library was added after this comparison: most of its magnets, ordered alloys and semimetals, every crystal of over 24 atoms, and those with Pr, Nd or a noble gas.", "properties": {"work of separation": {"bar": "missed, with an error in a change of 1.18 J/m², against a bar of 0.45 and 1.44 for predicting no change", "least_change_taken_as_resolved": "1.45 J/m²"}, "contact potential": {"bar": "missed, with an error in a change of 0.41 eV, against a bar of 0.30 and 0.82 for predicting no change", "least_change_taken_as_resolved": "0.45 eV"}}}, "warnings": ["Nothing tests how far the two crystals would react in time, or whether this interface could be grown. Other faces, endings or oxygen contents can give very different values."], "substrate": {"formula": "MoSi2", "space_group": "I4/mmm", "lattice_lengths_A": [3.198, 3.198, 7.817], "face": "(110)", "cells_in_the_ending": 1, "outer_planes_before_relaxing": "MoSi₂, MoSi₂ at 2.3 Å", "on_the_relaxed_bare_face": "each element's outermost atom lies at a depth of 0.0 Å for Si and 0.1 Å for Mo", "bare_work_function_eV": 4.16}, "film": {"formula": "LaPd3", "space_group": "Pm-3m", "lattice_lengths_A": [4.184, 4.184, 4.184], "face": "(111)", "cells_in_the_ending": 1, "outer_planes_before_relaxing": "LaPd₃, LaPd₃ at 2.4 Å", "on_the_relaxed_bare_face": "each element's outermost atom lies at a depth of 0.0 Å for La and 0.2 Å for Pd", "note": "The lattice lengths are the unstrained crystal's, and the bare levels the strained film's.", "bare_work_function_eV": 3.7}, "fit": "4 cells of LaPd₃(111) on 7 of MoSi₂(110), with [1-10] along [1-13], in 123.7 Å² and 206 atoms; the film is strained by +1.1% and +0.9% in the plane and −0.8% along its normal", "values": {"work_of_separation_J_per_m2": 2.8, "shortest_distance_across_A": 2.39, "contact_potential_eV": -0.46}, "standard_errors": {}, "definitions": {"work_of_separation_J_per_m2": "The energy to part the interface into two relaxed slabs, with the film still strained.", "shortest_distance_across_A": "The shortest distance between an atom of the substrate and one of the film.", "contact_potential_eV": "The film's work function less the substrate's, on the bare faces that join."}, "search": ["the learned potential PET-MAD, with D3's dispersion, relaxed 32 placings, and has a work of separation of 2.98 J/m² for this one", "MoSi₂ ends, before relaxing and in one cell of its face, in MoSi₂, MoSi₂ at 2.3 Å", "LaPd₃ ends, before relaxing and in one cell of its face, in LaPd₃, LaPd₃ at 2.4 Å"], "other_endings": [], "bonding": "shortest distance across 2.39 Å (Pd–Si, the film's atom first); contacts within 1.17 times their covalent radii and 0.7 Å of both atoms' shortest: Pd–Si 12.9 per nm² at 2.39–2.92 Å, Pd–Mo 8.1 per nm² at 2.66–3.12 Å, La–Si 4.0 per nm² at 2.89–3.15 Å, La–Mo 3.2 per nm² at 2.98–3.34 Å", "structure": {"cell_A": [[-11.282, 3.915, 0.0], [2.237, -11.744, 0.0], [0.0, 0.0, 38.4]], "symbols": "Mo Si Si Mo Si Si Mo Si Si Mo Si Si Mo Si Si Mo Si Si Mo Si Si Mo Si Si Mo Si Si Mo Si Si Mo Si Si Mo Si Si Mo Si Si Mo Si Si Mo Si Si Mo Si Si Mo Si Si Mo Si Si Mo Si Si Mo Si Si Mo Si Si Mo Si Si Mo Si Si Mo Si Si Mo Si Si Mo Si Si Mo Si Si Mo Si Si Mo Si Si Mo Si Si Mo Si Si Mo Si Si Mo Si Si Mo Si Si Mo Si Si Mo Si Si Mo Si Si Mo Si Si Mo Si Si Mo Si Si Mo Si Si Mo Si Si La Pd Pd Pd La Pd Pd Pd La Pd Pd Pd La Pd Pd Pd La Pd Pd Pd La Pd Pd Pd La Pd Pd Pd La Pd Pd Pd La Pd Pd Pd La Pd Pd Pd La Pd Pd Pd La Pd Pd Pd La Pd Pd Pd La Pd Pd Pd La Pd Pd Pd La Pd Pd Pd La Pd Pd Pd La Pd Pd Pd La Pd Pd Pd La Pd Pd Pd", "substrate_atoms": 126, "positions_from_the_learned_potential_A": [[-3.39, -5.87, 7.6], [-5.67, -4.55, 7.52], [-1.12, -7.18, 7.52], [-4.53, -7.83, 9.79], [-2.28, -6.52, 9.75], [-4.51, -5.22, 9.75], [-3.4, -5.87, 12.01], [-5.66, -4.56, 12.01], [-1.13, -7.18, 12.01], [-4.53, -7.83, 14.25], [-2.28, -6.52, 14.25], [-4.51, -5.23, 14.26], [-3.4, -5.88, 16.49], [-5.66, -4.57, 16.52], [-1.13, -7.19, 16.52], [-4.53, -7.86, 18.72], [-2.23, -6.45, 18.7], [-4.54, -5.24, 18.73], [-5.64, -1.95, 7.6], [-7.92, -0.64, 7.52], [-3.37, -3.26, 7.52], [-6.78, -3.91, 9.79], [-4.53, -2.6, 9.75], [-6.76, -1.31, 9.75], [-5.65, -1.96, 12.01], [-7.91, -0.65, 12.01], [-3.38, -3.27, 12.01], [-6.78, -3.92, 14.25], [-4.53, -2.6, 14.27], [-6.76, -1.31, 14.26], [-5.65, -1.96, 16.51], [-7.91, -0.65, 16.52], [-3.4, -3.26, 16.55], [-6.81, -3.95, 18.64], [-4.59, -2.68, 18.91], [-6.78, -1.34, 18.78], [-7.89, 1.96, 7.6], [-10.17, 3.28, 7.52], [-5.62, 0.65, 7.52], [-9.03, 0.0, 9.79], [-6.78, 1.31, 9.75], [-9.02, 2.61, 9.75], [-7.9, 1.96, 12.01], [-10.17, 3.27, 12.01], [-5.63, 0.65, 12.01], [-9.03, 0.0, 14.25], [-6.77, 1.3, 14.24], [-9.01, 2.6, 14.25], [-7.88, 1.94, 16.47], [-10.19, 3.28, 16.47], [-5.62, 0.64, 16.52], [-9.02, 0.0, 18.69], [-6.75, 1.26, 18.83], [-9.01, 2.62, 18.53], [-10.16, -1.95, 7.6], [-1.15, -4.55, 7.52], [-7.89, -3.26, 7.52], [-0.01, -7.83, 9.79], [-9.04, -2.6, 9.75], [0.0, -5.22, 9.75], [-10.16, -1.96, 12.01], [-1.15, -4.56, 12.01], [-7.9, -3.27, 12.01], [-0.01, -7.83, 14.25], [-9.05, -2.6, 14.24], [-0.01, -5.22, 14.24], [1.1, -5.86, 16.46], [-1.16, -4.55, 16.52], [-7.87, -3.29, 16.46], [-0.02, -7.81, 18.7], [-9.05, -2.62, 18.5], [0.01, -5.17, 18.83], [-1.13, -1.95, 7.6], [-3.4, -0.64, 7.52], [-10.14, 0.65, 7.52], [-2.26, -3.91, 9.79], [-0.01, -2.6, 9.75], [-2.25, -1.31, 9.75], [-1.13, -1.96, 12.01], [-3.4, -0.65, 12.01], [-10.15, 0.65, 12.01], [-2.27, -3.91, 14.26], [-0.02, -2.6, 14.27], [-2.25, -1.31, 14.27], [-1.13, -1.95, 16.51], [-3.38, -0.66, 16.55], [-10.15, 0.65, 16.53], [-2.27, -3.9, 18.66], [0.0, -2.6, 18.81], [-2.19, -1.26, 18.87], [-1.14, -9.78, 7.6], [-3.42, -8.47, 7.52], [1.13, -11.09, 7.52], [-4.51, 0.0, 9.79], [-0.03, -10.43, 9.75], [-2.26, -9.14, 9.75], [-1.15, -9.79, 12.01], [-3.41, -8.48, 12.01], [1.12, -11.1, 12.01], [-4.51, -0.0, 14.26], [-0.03, -10.43, 14.26], [-2.26, -9.14, 14.26], [-1.14, -9.78, 16.49], [-3.41, -8.47, 16.52], [1.12, -11.09, 16.54], [-4.5, -0.01, 18.66], [0.0, -10.41, 18.79], [-2.3, -9.19, 18.69], [-7.91, -5.87, 7.6], [1.1, -8.47, 7.52], [-5.64, -7.18, 7.52], [-9.04, -7.83, 9.79], [-6.79, -6.52, 9.75], [-9.03, -5.22, 9.75], [-7.91, -5.87, 12.01], [1.1, -8.48, 12.01], [-5.65, -7.18, 12.01], [-0.0, -0.0, 14.25], [-6.8, -6.52, 14.26], [-9.03, -5.23, 14.26], [-7.91, -5.87, 16.49], [1.1, -8.48, 16.53], [-5.64, -7.19, 16.54], [-9.02, -7.79, 18.66], [-6.77, -6.53, 18.86], [-9.08, -5.2, 18.85], [0.47, -4.15, 30.88], [-5.76, 0.73, 30.68], [-8.53, 1.7, 30.68], [-7.97, -1.19, 30.68], [-8.55, -2.85, 28.38], [-9.15, 0.08, 28.39], [-6.26, -0.93, 28.39], [-0.08, -5.74, 28.39], [-7.42, 0.41, 26.0], [-1.22, -4.49, 26.0], [-9.68, -1.55, 26.0], [-10.24, 1.39, 26.0], [0.46, -4.16, 23.62], [-5.76, 0.75, 23.63], [-8.54, 1.74, 23.67], [-7.96, -1.24, 23.65], [-8.58, -2.82, 21.3], [-9.06, 0.08, 21.38], [-0.78, -2.79, 21.13], [-0.14, -5.9, 21.13], [-5.17, -2.19, 30.88], [-0.12, -1.23, 30.68], [-2.89, -0.26, 30.68], [-2.33, -3.15, 30.68], [-2.91, -4.81, 28.38], [-3.51, -1.88, 28.39], [-0.62, -2.89, 28.39], [-5.72, -3.79, 28.39], [-1.78, -1.55, 26.0], [-6.86, -2.53, 26.0], [-4.04, -3.51, 26.0], [-4.6, -0.57, 26.0], [-5.17, -2.18, 23.59], [-0.1, -1.24, 23.6], [-2.89, -0.27, 23.6], [-2.36, -3.14, 23.59], [-2.94, -4.87, 21.39], [-3.46, -1.88, 20.89], [-6.32, -0.76, 21.11], [-5.74, -3.84, 21.21], [1.59, -10.02, 30.88], [-4.64, -5.14, 30.68], [-7.41, -4.18, 30.68], [-6.86, -7.07, 30.68], [-9.67, 3.02, 28.38], [-8.04, -5.79, 28.39], [-5.15, -6.8, 28.39], [-1.2, 0.13, 28.39], [-6.3, -5.46, 26.0], [-0.1, -10.36, 26.0], [-8.56, -7.42, 26.0], [-9.12, -4.49, 26.0], [1.62, -10.05, 23.6], [-4.62, -5.12, 23.64], [-7.43, -4.19, 23.58], [-6.86, -7.07, 23.57], [-9.65, 2.95, 21.31], [-7.94, -5.8, 20.91], [0.44, -8.73, 21.27], [-1.28, 0.0, 21.16], [-4.05, -8.06, 30.88], [1.0, -7.1, 30.68], [-1.77, -6.13, 30.68], [-1.22, -9.02, 30.68], [-4.03, 1.06, 28.38], [-2.39, -7.75, 28.39], [0.5, -8.76, 28.39], [-6.84, 2.09, 28.39], [-0.66, -7.42, 26.0], [-5.74, -8.4, 26.0], [-2.92, -9.38, 26.0], [-3.48, -6.44, 26.0], [-4.05, -8.05, 23.59], [1.04, -7.1, 23.63], [-1.76, -6.15, 23.6], [-1.22, -9.03, 23.64], [-4.02, 1.13, 21.4], [-2.34, -7.78, 20.79], [-5.22, -6.64, 21.14], [-6.93, 2.01, 21.13]], "relaxed_positions_A": [[-3.39, -5.87, 7.6], [-5.67, -4.55, 7.52], [-1.12, -7.18, 7.52], [-4.53, -7.83, 9.79], [-2.28, -6.52, 9.75], [-4.51, -5.22, 9.75], [-3.4, -5.87, 12.01], [-5.66, -4.56, 12.01], [-1.13, -7.18, 12.01], [-4.53, -7.83, 14.26], [-2.29, -6.52, 14.27], [-4.52, -5.22, 14.27], [-3.41, -5.88, 16.51], [-5.68, -4.56, 16.56], [-1.14, -7.18, 16.53], [-4.53, -7.89, 18.78], [-2.25, -6.42, 18.72], [-4.55, -5.25, 18.8], [-5.64, -1.95, 7.6], [-7.92, -0.64, 7.52], [-3.37, -3.26, 7.52], [-6.78, -3.91, 9.79], [-4.53, -2.6, 9.75], [-6.76, -1.31, 9.75], [-5.65, -1.96, 12.01], [-7.91, -0.65, 12.01], [-3.38, -3.27, 12.01], [-6.78, -3.91, 14.26], [-4.53, -2.6, 14.28], [-6.76, -1.31, 14.29], [-5.66, -1.96, 16.53], [-7.92, -0.65, 16.55], [-3.41, -3.25, 16.57], [-6.82, -3.94, 18.71], [-4.63, -2.7, 19.0], [-6.78, -1.33, 18.82], [-7.89, 1.96, 7.6], [-10.17, 3.28, 7.52], [-5.62, 0.65, 7.52], [-9.03, 0.0, 9.79], [-6.78, 1.31, 9.75], [-9.02, 2.61, 9.75], [-7.9, 1.96, 12.01], [-10.17, 3.27, 12.01], [-5.63, 0.65, 12.01], [-9.03, 0.0, 14.26], [-6.78, 1.31, 14.25], [-9.02, 2.6, 14.27], [-7.89, 1.94, 16.49], [-10.19, 3.29, 16.5], [-5.63, 0.64, 16.54], [-9.06, -0.02, 18.77], [-6.76, 1.28, 18.86], [-9.01, 2.61, 18.56], [-10.16, -1.95, 7.6], [-1.15, -4.55, 7.52], [-7.89, -3.26, 7.52], [-0.01, -7.83, 9.79], [-9.04, -2.6, 9.75], [0.0, -5.22, 9.75], [-10.16, -1.96, 12.01], [-1.15, -4.56, 12.01], [-7.9, -3.27, 12.01], [-0.02, -7.83, 14.26], [-9.05, -2.6, 14.26], [-0.01, -5.22, 14.25], [1.1, -5.86, 16.47], [-1.16, -4.54, 16.53], [-7.88, -3.29, 16.49], [-0.04, -7.76, 18.73], [-9.08, -2.64, 18.53], [-0.03, -5.18, 18.81], [-1.13, -1.95, 7.6], [-3.4, -0.64, 7.52], [-10.14, 0.65, 7.52], [-2.26, -3.91, 9.79], [-0.01, -2.6, 9.75], [-2.25, -1.31, 9.75], [-1.13, -1.96, 12.01], [-3.4, -0.65, 12.01], [-10.15, 0.65, 12.01], [-2.27, -3.91, 14.27], [-0.02, -2.6, 14.28], [-2.25, -1.31, 14.28], [-1.13, -1.95, 16.52], [-3.39, -0.65, 16.57], [-10.16, 0.65, 16.55], [-2.29, -3.9, 18.69], [-0.02, -2.59, 18.85], [-2.18, -1.22, 18.91], [-1.14, -9.78, 7.6], [-3.42, -8.47, 7.52], [1.13, -11.09, 7.52], [-4.51, 0.0, 9.79], [-0.03, -10.43, 9.75], [-2.26, -9.14, 9.75], [-1.15, -9.79, 12.01], [-3.41, -8.48, 12.01], [1.12, -11.1, 12.01], [-4.51, -0.0, 14.27], [-0.03, -10.43, 14.27], [-2.26, -9.14, 14.28], [-1.14, -9.78, 16.51], [-3.42, -8.48, 16.54], [1.12, -11.09, 16.56], [-4.49, 0.0, 18.7], [-0.0, -10.4, 18.84], [-2.3, -9.21, 18.72], [-7.91, -5.87, 7.6], [1.1, -8.47, 7.52], [-5.64, -7.18, 7.52], [-9.04, -7.83, 9.79], [-6.79, -6.52, 9.75], [-9.03, -5.22, 9.75], [-7.91, -5.87, 12.01], [1.1, -8.48, 12.01], [-5.65, -7.18, 12.01], [-0.01, 0.0, 14.26], [-6.8, -6.52, 14.29], [-9.03, -5.23, 14.28], [-7.92, -5.87, 16.52], [1.09, -8.48, 16.56], [-5.65, -7.18, 16.56], [-9.03, -7.79, 18.72], [-6.76, -6.54, 18.9], [-9.11, -5.2, 18.96], [0.53, -4.15, 30.94], [-5.71, 0.72, 30.74], [-8.48, 1.69, 30.74], [-7.92, -1.2, 30.74], [-8.5, -2.86, 28.44], [-9.1, 0.07, 28.45], [-6.21, -0.93, 28.45], [-0.03, -5.75, 28.45], [-7.37, 0.4, 26.06], [-1.17, -4.49, 26.06], [-9.63, -1.56, 26.06], [-10.19, 1.38, 26.06], [0.53, -4.18, 23.67], [-5.73, 0.73, 23.67], [-8.49, 1.75, 23.72], [-7.92, -1.26, 23.7], [-8.53, -2.85, 21.36], [-8.9, 0.1, 21.42], [-0.7, -2.84, 21.16], [-0.08, -5.87, 21.13], [-5.12, -2.2, 30.94], [-0.06, -1.23, 30.74], [-2.84, -0.27, 30.74], [-2.28, -3.16, 30.74], [-2.86, -4.82, 28.44], [-3.46, -1.89, 28.45], [-0.57, -2.89, 28.45], [-5.67, -3.79, 28.45], [-1.73, -1.56, 26.06], [-6.81, -2.53, 26.06], [-3.99, -3.51, 26.06], [-4.55, -0.58, 26.06], [-5.11, -2.19, 23.65], [-0.05, -1.25, 23.67], [-2.84, -0.27, 23.69], [-2.28, -3.14, 23.66], [-2.89, -4.86, 21.45], [-3.42, -1.9, 20.9], [-6.24, -0.83, 21.14], [-5.71, -3.88, 21.28], [1.64, -10.03, 30.94], [-4.59, -5.15, 30.74], [-7.36, -4.18, 30.74], [-6.8, -7.07, 30.74], [-9.62, 3.01, 28.44], [-7.98, -5.8, 28.45], [-5.1, -6.81, 28.45], [-1.14, 0.12, 28.45], [-6.25, -5.47, 26.06], [-0.05, -10.36, 26.06], [-8.51, -7.43, 26.06], [-9.07, -4.49, 26.06], [1.67, -10.06, 23.66], [-4.56, -5.12, 23.69], [-7.36, -4.19, 23.65], [-6.79, -7.06, 23.63], [-9.62, 2.97, 21.38], [-7.91, -5.81, 20.96], [0.47, -8.78, 21.23], [-1.2, -0.06, 21.26], [-4.0, -8.07, 30.94], [1.05, -7.1, 30.74], [-1.72, -6.14, 30.74], [-1.16, -9.03, 30.74], [-3.98, 1.06, 28.44], [-2.34, -7.76, 28.45], [0.55, -8.76, 28.45], [-6.79, 2.08, 28.45], [-0.61, -7.43, 26.06], [-5.69, -8.41, 26.06], [-2.87, -9.38, 26.06], [-3.43, -6.45, 26.06], [-3.98, -8.05, 23.63], [1.07, -7.13, 23.66], [-1.7, -6.15, 23.66], [-1.16, -9.04, 23.66], [-3.96, 1.07, 21.46], [-2.3, -7.78, 20.74], [-5.17, -6.65, 21.16], [-6.82, 1.98, 21.17]], "largest_force_eV_per_A": 0.055}, "run_times": ["structure search with the learned potential PET-MAD and D3 (206 atoms): 366 s on 16 vCPUs (AMD EPYC).", "r²SCAN+rVV10 relaxation of a slab in our DFT code, 3 runs (80 to 206 atoms): 139 to 943 s each on 16 vCPUs (AMD EPYC, Intel Xeon).", "r²SCAN+rVV10 single point of a slab in our DFT code (206 atoms): 343 s on 60 vCPUs (AMD EPYC).", "r²SCAN+rVV10 single point of a slab in our DFT code, 2 runs (80 to 126 atoms): 167 to 205 s each on 16 vCPUs (AMD EPYC, Intel Xeon)."]}